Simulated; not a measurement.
{"material": "amorphous SiO₂/largely crystalline HfO₂ with an oxide layer of 75% Pb and 25% Ce", "family": "dipole layers between amorphous silica and largely crystalline hafnia", "design": {"dopant": "Pb", "codopant": "Ce", "share": 25}, "added_cations_1e14_per_cm2": {"Ce": 1.81, "Pb": 5.44}, "method": "Learned potentials made this structure. NEP89 quenched the two films, and PET-MAD relaxed them, and then, with every mass set to 25 u, melted the middle of the stack at 5000 K, held it at 3200 K for 4.5 ps, cooled it to 1400 K in 9 ps and then to 100 K, and relaxed it. r²SCAN at 500 eV (PAW, Γ point, dipole correction) then relaxed it for up to 12 steps, towards 0.12 eV/Å. Atoms tagged 0 stayed where the potentials put them, and those tagged 2 moved as one body. The undoped stacks' and crystalline oxides' values were calculated beforehand in the DFT code, with the same PAW files. A threshold shift is the vacuum step of a blank, which is the same stack with a layer of HfO₂, less this stack's.", "check_against_measurements": "This method missed its check: for six elements, differences between mean shifts were 0.32 V off, where 0.25 was allowed and predicting no change gives 0.44. That supports a large change's direction, and not its size. The other quantities are unchecked. No measured shift was compared for Ce. No measured shift was compared for Pb.", "limits": "There is no silicon channel, gate metal or fixed charge, and the layer was put at the interface by hand. The potentials have no explicit long-range electrostatics. PET-MAD's energies favour large dipoles more than r²SCAN's do, so it probably exaggerates differences between layers. The slab's free faces can set its gap. The melt's height is fixed by an assumed volume for each oxide, which the added thickness mostly repeats.", "note": "This is one small glass. Its step scatters from glass to glass by 0.6 to 1.2 V, depending on the layer, so only the mean of many is a prediction. A state's shares are as the DFT code divides it among the atoms, and another division would give other shares.", "zero_of_the_shifts": "The blank only adds HfO₂ to HfO₂, which should shift nothing, yet its vacuum step lies 0.26 ± 0.05 V from that of the stack with no layer, for an unknown cause. So the zero of these shifts is unsure by about that much, and those from the blank were mostly more negative than the measured ones.", "threshold_shift_of_all_cells_V": {"mean": -0.707, "standard_error": 0.065, "cells": 122, "mean_from_the_stack_with_no_layer": -0.448}, "r2SCAN": {"vacuum_step_hafnia_less_silica_eV": -0.91, "slab_gap_eV": 1.105, "highest_filled_state_shares": {"O": 0.71, "Si": 0.0, "Hf": 0.06, "Pb": 0.23, "Ce": 0.0}, "lowest_empty_state_shares": {"O": 0.05, "Si": 0.0, "Hf": 0.0, "Pb": 0.0, "Ce": 0.95}, "threshold_shift_V": -0.682, "largest_force_left_eV_per_angstrom": 0.08, "dopants": {"Ce": {"effective_coordination_number": 6.25, "oxygen_bond_angstrom": 2.304, "share_of_its_oxygens_on_Si": 0.21, "share_of_its_oxygens_on_Hf": 0.71}, "Pb": {"effective_coordination_number": 3.22, "oxygen_bond_angstrom": 2.282, "share_of_its_oxygens_on_Si": 0.21, "share_of_its_oxygens_on_Hf": 0.74}}, "Si_O_Si_bridges": 45, "oxygens_on_one_Si": 6, "O_O_bonds": 0}, "structure_from_the_learned_potentials": {"cell_angstrom": [10.5, 10.5, 29.0], "elements": "O O O Si O Si O Si O O O Si Si O Si O Si O O Si O O O Si Si O O O Si Si O Si O Si O Si O Si O Si O O Si O Si O O O O Si O O O O O O O O O O Si O Si O Si O O O O O Si O O O O O Hf O Hf Hf Hf Hf O O O O Hf O O Hf O O Hf O O Hf O O Hf O O O Hf O O O O Hf O Hf Hf O O O Hf O Hf O Hf O Hf O O Hf O O O O O O O O O O Hf Hf O Hf O Hf O O Hf O O O O O Pb Pb Pb O Ce Ce O O Pb Pb O Pb O O", "tags": "000101100101110000010110110111000110101010011011010010101100001101010001111121112211212122222212221121112121221222111212111222212112112122122112111111111111111111", "positions_angstrom": [[5.747, 2.725, 7.366], [1.735, 3.892, 5.398], [0.318, 4.396, 7.544], [6.167, 3.194, 8.84], [6.294, 5.914, 7.226], [5.014, 4.144, 12.488], [2.167, 4.014, 9.488], [0.259, 4.372, 5.917], [9.318, 0.576, 5.136], [7.929, 6.165, 12.74], [5.131, 6.697, 5.13], [9.854, 8.866, 11.216], [0.897, 4.878, 8.998], [3.582, 3.908, 11.753], [8.843, 1.992, 5.796], [10.344, 5.91, 5.514], [7.461, 5.685, 8.328], [9.013, 8.357, 5.776], [1.593, 8.544, 7.5], [6.625, 9.15, 10.793], [6.5, 4.325, 5.175], [5.782, 8.961, 9.369], [10.38, 10.304, 11.853], [5.953, 2.95, 5.777], [1.559, 8.02, 9.026], [7.351, 6.327, 9.849], [3.918, 0.04, 8.363], [10.288, 4.756, 10.186], [9.826, 4.025, 11.579], [4.316, 8.97, 8.681], [9.634, 3.344, 5.306], [9.035, 6.769, 5.978], [1.346, 0.962, 8.168], [3.47, 3.378, 10.191], [7.775, 10.3, 18.184], [6.416, 5.857, 5.597], [0.357, 8.605, 9.928], [2.049, 9.017, 6.017], [6.663, 2.111, 9.933], [10.226, 0.905, 8.199], [5.717, 5.31, 11.651], [4.352, 7.884, 7.469], [3.193, 3.701, 6.126], [1.416, 6.416, 8.962], [6.93, 6.352, 11.468], [0.735, 9.336, 5.16], [3.045, 8.477, 9.659], [6.272, 7.831, 11.679], [9.304, 1.963, 7.365], [7.227, 2.445, 11.419], [8.743, 6.346, 7.55], [9.842, 10.011, 7.472], [10.268, 4.851, 12.89], [4.4, 3.028, 5.213], [8.288, 9.116, 10.697], [3.531, 5.275, 6.607], [3.407, 1.79, 10.257], [4.825, 3.905, 9.424], [7.236, 1.981, 5.461], [2.794, 10.474, 6.125], [9.833, 9.723, 5.872], [7.792, 6.409, 5.022], [9.746, 1.173, 11.301], [8.236, 1.284, 11.926], [3.943, 6.858, 6.233], [9.699, 1.06, 9.696], [7.516, 4.09, 8.645], [10.1, 7.765, 12.345], [2.828, 7.73, 5.42], [3.059, 2.506, 7.248], [2.815, 0.906, 7.478], [5.935, 10.408, 11.518], [3.562, 7.238, 14.719], [8.98, 8.273, 16.092], [0.102, 2.301, 18.15], [0.882, 7.598, 18.005], [0.438, 5.625, 23.547], [4.795, 4.479, 14.033], [9.201, 3.721, 18.269], [0.311, 1.23, 19.851], [2.189, 8.289, 22.442], [7.437, 5.626, 23.547], [8.84, 4.38, 16.222], [9.153, 0.2, 20.356], [7.439, 6.878, 21.964], [2.219, 9.249, 16.385], [9.188, 8.289, 22.445], [2.181, 2.743, 20.285], [7.436, 4.154, 22.159], [5.685, 3.038, 22.449], [0.437, 9.404, 22.16], [9.186, 4.478, 23.974], [7.439, 0.373, 23.553], [7.436, 1.627, 21.972], [0.68, 6.587, 14.912], [0.438, 0.372, 23.554], [5.692, 9.726, 23.975], [2.188, 4.476, 23.977], [2.152, 7.251, 16.118], [8.212, 3.76, 11.439], [7.44, 9.407, 22.156], [5.691, 8.02, 20.336], [7.276, 6.684, 19.84], [4.169, 2.858, 18.339], [5.682, 1.67, 23.926], [5.687, 0.33, 19.861], [2.186, 6.918, 23.915], [0.626, 6.647, 19.792], [5.687, 6.921, 23.917], [3.936, 5.625, 23.545], [5.877, 3.896, 18.632], [3.934, 4.152, 22.157], [9.186, 9.724, 23.978], [9.189, 1.668, 23.926], [4.893, 5.868, 15.444], [9.219, 7.642, 19.966], [2.114, 9.362, 18.539], [2.185, 1.666, 23.928], [9.144, 8.829, 17.999], [5.685, 4.48, 23.971], [3.845, 1.522, 19.823], [2.381, 5.566, 19.722], [5.96, 2.782, 12.399], [2.185, 3.035, 22.452], [0.437, 6.877, 21.962], [3.938, 6.878, 21.962], [2.19, 9.723, 23.972], [5.847, 4.41, 16.641], [9.19, 6.919, 23.919], [7.395, 2.511, 18.088], [2.141, 8.103, 20.312], [0.437, 1.625, 21.97], [7.725, 4.922, 19.099], [3.812, 8.057, 18.288], [9.186, 3.038, 22.451], [3.874, 6.845, 19.874], [3.934, 1.626, 21.97], [5.69, 8.289, 22.443], [5.388, 5.606, 19.551], [3.94, 0.373, 23.553], [3.942, 9.405, 22.159], [5.776, 2.792, 20.361], [7.566, 1.245, 19.858], [0.438, 4.152, 22.16], [3.346, 5.778, 16.814], [5.527, 9.736, 16.104], [10.44, 5.11, 18.831], [2.158, 0.255, 20.026], [7.112, 8.961, 14.725], [3.774, 0.244, 11.66], [7.204, 2.95, 15.712], [0.228, 10.095, 18.402], [8.974, 6.186, 14.655], [5.714, 9.37, 18.268], [0.031, 2.536, 11.679], [7.293, 7.739, 18.185], [3.602, 0.352, 15.831], [2.122, 3.939, 18.072], [6.644, 6.819, 15.189], [1.394, 6.449, 12.717], [9.118, 2.772, 20.243], [3.691, 0.241, 18.072]]}, "structure_after_r2SCAN": {"cell_angstrom": [10.5, 10.5, 29.0], "elements": "O O O Si O Si O Si O O O Si Si O Si O Si O O Si O O O Si Si O O O Si Si O Si O Si O Si O Si O Si O O Si O Si O O O O Si O O O O O O O O O O Si O Si O Si O O O O O Si O O O O O Hf O Hf Hf Hf Hf O O O O Hf O O Hf O O Hf O O Hf O O Hf O O O Hf O O O O Hf O Hf Hf O O O Hf O Hf O Hf O Hf O O Hf O O O O O O O O O O Hf Hf O Hf O Hf O O Hf O O O O O Pb Pb Pb O Ce Ce O O Pb Pb O Pb O O", "tags": "000101100101110000010110110111000110101010011011010010101100001101010001111121112211212122222212221121112121221222111212111222212112112122122112111111111111111111", "positions_angstrom": [[5.747, 2.725, 7.366], [1.735, 3.892, 5.398], [0.318, 4.396, 7.544], [6.173, 3.182, 8.833], [6.294, 5.914, 7.226], [4.946, 4.21, 12.322], [2.17, 4.01, 9.388], [0.259, 4.372, 5.917], [9.318, 0.576, 5.136], [7.893, 6.132, 12.563], [5.131, 6.697, 5.13], [9.807, 8.904, 11.174], [0.891, 4.884, 8.983], [3.509, 3.89, 11.65], [8.843, 1.992, 5.796], [10.344, 5.91, 5.514], [7.461, 5.685, 8.328], [9.013, 8.357, 5.776], [1.593, 8.544, 7.5], [6.585, 9.184, 10.746], [6.5, 4.325, 5.175], [5.778, 8.997, 9.32], [10.341, 10.319, 11.845], [5.953, 2.95, 5.777], [1.549, 8.028, 9.028], [7.35, 6.397, 9.782], [3.918, 0.04, 8.363], [10.279, 4.725, 10.144], [9.826, 4.05, 11.565], [4.305, 8.974, 8.664], [9.634, 3.344, 5.306], [9.035, 6.769, 5.978], [1.346, 0.962, 8.168], [3.427, 3.327, 10.112], [7.685, 10.84, 17.467], [6.416, 5.857, 5.597], [0.348, 8.639, 9.917], [2.049, 9.017, 6.017], [6.679, 2.086, 9.906], [10.226, 0.905, 8.199], [5.65, 5.343, 11.436], [4.352, 7.884, 7.469], [3.193, 3.701, 6.126], [1.398, 6.429, 8.974], [6.873, 6.383, 11.362], [0.735, 9.336, 5.16], [3.038, 8.486, 9.649], [6.225, 7.858, 11.61], [9.304, 1.963, 7.365], [7.214, 2.471, 11.392], [8.743, 6.346, 7.55], [9.842, 10.011, 7.472], [10.294, 4.931, 12.813], [4.4, 3.028, 5.213], [8.247, 9.17, 10.657], [3.531, 5.275, 6.607], [3.329, 1.747, 10.201], [4.808, 3.846, 9.394], [7.236, 1.981, 5.461], [2.794, 10.474, 6.125], [9.833, 9.723, 5.872], [7.792, 6.409, 5.022], [9.718, 1.197, 11.304], [8.197, 1.293, 11.92], [3.943, 6.858, 6.233], [9.699, 1.075, 9.696], [7.516, 4.09, 8.645], [10.008, 7.788, 12.295], [2.828, 7.73, 5.42], [3.059, 2.506, 7.248], [2.815, 0.906, 7.478], [5.868, 10.406, 11.513], [3.538, 7.566, 14.141], [9.022, 8.656, 15.563], [0.071, 2.86, 17.513], [0.864, 8.15, 17.383], [0.353, 6.176, 22.857], [4.688, 4.696, 13.804], [9.144, 4.254, 17.694], [0.247, 1.76, 19.187], [2.104, 8.841, 21.752], [7.352, 6.177, 22.857], [8.822, 4.825, 15.678], [9.079, 0.689, 19.637], [7.353, 7.429, 21.273], [2.199, 9.773, 15.702], [9.102, 8.84, 21.755], [2.105, 3.296, 19.575], [7.35, 4.705, 21.469], [5.599, 3.59, 21.759], [0.351, 9.956, 21.469], [9.101, 5.029, 23.284], [7.354, 0.925, 22.863], [7.35, 2.179, 21.281], [0.797, 6.829, 14.661], [0.352, 0.924, 22.863], [5.607, 10.278, 23.284], [2.102, 5.027, 23.287], [2.271, 7.751, 15.673], [8.215, 3.76, 11.404], [7.355, 9.958, 21.466], [5.582, 8.581, 19.63], [7.18, 7.241, 19.177], [4.117, 3.421, 17.652], [5.597, 2.221, 23.235], [5.604, 0.855, 19.168], [2.1, 7.469, 23.225], [0.566, 7.192, 19.143], [5.602, 7.472, 23.227], [3.851, 6.177, 22.855], [5.826, 4.446, 18.017], [3.849, 4.704, 21.467], [9.1, 10.276, 23.287], [9.104, 2.219, 23.235], [4.943, 6.31, 14.948], [9.144, 8.211, 19.293], [2.039, 9.94, 17.876], [2.1, 2.217, 23.238], [9.077, 9.386, 17.432], [5.6, 5.031, 23.281], [3.79, 2.077, 19.135], [2.289, 6.104, 19.106], [5.92, 2.86, 12.318], [2.1, 3.587, 21.762], [0.352, 7.428, 21.272], [3.852, 7.43, 21.272], [2.105, 10.275, 23.282], [5.991, 4.913, 16.062], [9.104, 7.47, 23.229], [7.343, 3.024, 17.496], [2.083, 8.663, 19.633], [0.352, 2.177, 21.28], [7.668, 5.468, 18.494], [3.701, 8.618, 17.581], [9.1, 3.589, 21.761], [3.794, 7.372, 19.172], [3.849, 2.178, 21.28], [5.605, 8.841, 21.753], [5.334, 6.144, 18.948], [3.854, 0.924, 22.862], [3.857, 9.957, 21.468], [5.68, 3.304, 19.691], [7.482, 1.742, 19.196], [0.352, 4.704, 21.47], [3.553, 6.339, 16.428], [5.428, 10.306, 15.384], [10.357, 5.692, 18.141], [2.097, 0.806, 19.367], [7.072, 9.471, 14.135], [3.66, 0.162, 11.592], [7.212, 3.318, 15.16], [0.167, 10.662, 17.705], [9.016, 6.654, 14.378], [5.622, 9.905, 17.561], [0.006, 2.547, 11.706], [7.203, 8.291, 17.523], [3.512, 0.942, 15.168], [2.039, 4.462, 17.435], [6.62, 7.355, 14.696], [1.449, 6.474, 12.537], [9.055, 3.28, 19.595], [3.621, 0.804, 17.393]]}, "run_times": ["melt and quench of 2 cells with the learned potential PET-MAD, 64 runs (162 atoms): 2,190 to 7,304 s each on 4 vCPUs (AMD EPYC, Intel Xeon).", "r²SCAN relaxation, 128 runs (162 atoms): 320 to 14,587 s each on 16 vCPUs (AMD EPYC, Intel Xeon).", "HSE06 single point, 3 runs (162 atoms): 591 to 923 s each on 16 vCPUs (AMD EPYC)."]}